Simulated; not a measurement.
{"formula": "C8H10Mn3N8O10", "space_group": "P2_1/c", "property": "band gap", "method": {"name": "HSE06, without phonons or spin–orbit coupling", "program": "dft", "known_error": "In our tests on eight chalcogenides of divalent manganese, HSE06 missed the measured gap by 0.3 eV on average, and was about 1 eV too narrow in the one oxide."}, "notes": ["Excitations within a partly filled d shell can absorb light far below this gap.", "Coordinates of k are in the reciprocal axes of the conventional cell.", "The remaining notes are on the crystal's structure and ground state.", "r²SCAN+rVV10 can choose the wrong magnetic order, or give one to a crystal that really has none."], "caution": "The crystal's structure or ground state is in some doubt; see the notes after the results.", "values": {"band_gap_eV": 2.95, "gap_type": "direct", "valence_top_at": "zone-boundary point k = (0.5, 0, 0)", "conduction_bottom_at": "zone-boundary point k = (0.5, 0, 0)", "least_direct_gap_eV": 2.95}, "structure": {"cell": {"a": 11.999, "b": 9.378, "c": 6.931, "beta": 97.44}, "sites": [["Mn", "2a", 0, 0, 0], ["Mn", "4e", 0.3829, 0.0068, 0.6257], ["C", "4e", 0.222, 0.0472, 0.2427], ["C", "4e", 0.2313, 0.6027, 0.6786], ["C", "4e", 0.3083, 0.7138, 0.7194], ["C", "4e", 0.4214, 0.7292, 0.8272], ["O", "4e", 0.1384, 0.1172, 0.1679], ["O", "4e", 0.2956, 0.0975, 0.3737], ["O", "4e", 0.3548, 0.1286, 0.8725], ["O", "4e", 0.4679, 0.6214, 0.9143], ["O", "4e", 0.4671, 0.6494, 0.3302], ["N", "4e", 0.0573, 0.0773, 0.7249], ["N", "4e", 0.1407, 0.6601, 0.5705], ["N", "4e", 0.1582, 0.7021, 0.0475], ["N", "4e", 0.2593, 0.6679, 0.1361], ["H", "4e", -0.0102, 0.1062, 0.6275], ["H", "4e", 0.1004, 0.0019, 0.6597], ["H", "4e", 0.1065, 0.1662, 0.7432], ["H", "4e", 0.3254, 0.2272, 0.8648], ["H", "4e", 0.4157, 0.1299, 0.9821]], "relaxed_in": "r²SCAN+rVV10", "starting_structure": "a measured one from the Crystallography Open Database"}, "ground_state": {"method": "r²SCAN+rVV10", "program": "dft", "energy_above_hull_meV_per_atom": 143, "band_gap_eV": 1.3, "magnetic_order": "antiferromagnetic", "kind_of_order_is_decided_in_this_method": false}, "notes_on_the_results": {"notes": ["The valence bands are as high at the zone-boundary point k = (0, 0.5, 0), to within 0.01 eV.", "The remaining notes are on the crystal's structure and ground state.", "Its volume ends 8% smaller than in the measured structure from which it began.", "The magnetic order is undecided, since the lowest states are too close to rank with confidence.", "The gap depends on the order: in r²SCAN+rVV10 and on the same k-points, another state, with a net moment of 5.0 μB per formula unit, has a gap that is 0.06 eV narrower."]}, "run_times": {"this_property": ["HSE06 single point with band energies (78 atoms, 12 k-points, bands at 6 k-points, spin-polarised): 84 s on 32 vCPUs (AMD EPYC)."]}}